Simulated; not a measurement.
{"formula": "KTaTeO6", "space_group": "P-31c", "property": "refractive index and optical absorption", "method": {"name": "r²SCAN by independent particles, moved to HSE06's gap, without excitons, local fields, phonons or spin–orbit coupling", "program": "dft", "known_error": "In our tests on 54 crystals with direct gaps over 1.2 eV, it missed the refractive index measured below the gap by 3% on average, while Abbe numbers were about a quarter too high, and absorption near the edge was often only half the measured."}, "notes": ["If p, d or f levels of Te form a band edge, spin–orbit coupling mixes them, which can brighten a weak or forbidden transition, though not one that parity forbids, and can shrink the spread between polarisations.", "The onsets share the error of HSE06's gap. In our tests on 35 oxides of early transition metals to which it gave over 4 eV, HSE06's gap was always wider than the measured one, mostly an edge of absorption, by 1.0 eV on average.", "The remaining notes are on the crystal's structure and ground state.", "In a wide-gap oxide of Ti, V, Nb, Ta, Mo or W, the gap in r²SCAN is typically 0 to 15% below the measured edge of absorption, by our tests."], "values": {"refractive_index_at_long_wavelengths": 1.8, "electronic_permittivity": 3.25, "refractive_index_at_589_nm": 1.84, "refractive_index_at_589_nm_by_polarisation": {"across c": 1.88, "along c": 1.74}, "birefringence_at_long_wavelengths": 0.125, "birefringence_at_589_nm": 0.139, "abbe_number": 34, "onset_of_direct_absorption_at_1_per_μm_eV": 4.81, "onset_above_band_gap_eV": 0.68, "onset_of_direct_absorption_at_10_per_μm_eV": 5.36, "direct_absorption_at_589_nm_per_μm": 0, "efficiency_of_an_ideal_solar_cell_0.5_μm_thick_by_direct_absorption_percent": 0.0}, "structure": {"cell": {"a": 5.299, "c": 11.757}, "sites": [["K", "2b", 0, 0, 0], ["Ta", "2c", "1/3", "2/3", 0.25], ["Te", "2d", "2/3", "1/3", 0.25], ["O", "12i", 0.0088, 0.395, 0.6573]], "relaxed_in": "r²SCAN", "starting_structure": "a calculated one from the Alexandria database"}, "ground_state": {"method": "r²SCAN", "program": "dft", "energy_above_hull_meV_per_atom": 62, "magnetic_order": "none"}, "notes_on_the_results": {"notes": ["Every transition is moved up by 1.10 eV, which makes the least direct gap 4.23 eV, as in HSE06. The band gap in HSE06 is 4.13 eV, and without phonons nothing is absorbed between the two.", "The transition across r²SCAN's least direct gap, at Γ, is weak: its Kane energy 2|p|²/m is 0.07 eV, as a mean over polarisations (0.00 across c and 0.20 along c). That is summed over the 2 transitions within about 0.03 eV of the lowest. The first transition at that point whose mean Kane energy is 1 eV or more lies 1.16 eV higher.", "Direct absorption that is under 1 per μm, but can still matter in a thick piece, begins at the least direct gap of 4.23 eV.", "Some polarisation reaches 1 per μm at 4.79 eV, and at 4.95 eV all of them do, a spread of 0.16 eV. By axis, it is first reached at 4.79 eV across c and 4.95 eV along c.", "Up to 11 eV, the mean ε₂, smoothed by 0.1 eV, has peaks of 2.7 at 5.7 eV, 3.1 at 7.2 eV, 2.0 at 8.5 eV and 5.8 at 9.9 eV.", "The remaining notes are on the crystal's structure and ground state.", "The crystal lies 62 meV per atom above another structure of this formula, one built by analogy with a form of KTaWO₆, in space group Ima2."]}, "run_times": {"this_property": ["HSE06 single point (18 atoms, 32 k-points): 13 s on 16 vCPUs (AMD EPYC).", "r²SCAN single point with independent-particle optics (18 atoms, 75 k-points, 143 bands, k·p interpolation between the k-points): 92 s on 4 vCPUs (Intel Xeon).", "r²SCAN single point with independent-particle optics (18 atoms, 75 k-points, 1 k-point for the optics, 40 empty bands): 28 s on 4 vCPUs (Intel Xeon).", "Together these used 11 vCPU-minutes."]}}